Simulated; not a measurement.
{"fragment": "Al(CH3)3Cl", "formula": "AlC3H9Cl", "face": "Rh(111)", "about": "Part of a network of reactions for the thermal atomic layer deposition of Rh on itself. The slab was cut from the crystal at rev-vdW-DF2's lattice (a = 3.811 Å), and is 6.6 Å thick, with its lowest 50% of atoms held. In rev-vdW-DF2's tests of this slab with Cl, CO and an adatom, a finer k-mesh than the energies' moved an energy of adsorption by up to 0.01 eV (0.6%), a wider cell (where the site was the same) by 0.04 eV (2.1%), and more held layers by 0.06 eV (3.0%), where the percentages are of those energies' mean size. The clean slab has no moment in rev-vdW-DF2, but r²SCAN+rVV10 has a magnetic state that is 3 meV an atom lower, which isn't used.", "method": "Plane-wave PAW DFT. rev-vdW-DF2 made the structures and vibrations, from starts that learned potentials proposed, and r²SCAN+rVV10, optB88-vdW and RPBE are single points on those structures. optB88-vdW is close kin to rev-vdW-DF2, so their agreement shows little, and RPBE has no dispersion, so it binds large fragments too weakly. A star marks what is adsorbed. Each fragment is alone in its cell on a clean face, where a film that grows is crowded and rough. Energies are electronic, with no zero-point energy unless they say so. The slab is Rh64, with its lowest 32 atoms held, in a cell of 1.01 nm² by 25 Å, with a dipole correction. Its k-mesh is 2×2 shifted for structures and 3×3 shifted for energies, which are extrapolated from a Gaussian smearing of 0.2 eV. Each energy had a search for lower electronic states. rev-vdW-DF2's also tested for a magnet, and the other methods have spin only where it found one. Free molecules and solids were relaxed in rev-vdW-DF2 too, in cells and meshes of their own, and each method has one cutoff for them and the slab. Atoms count as bonded within 1.22 times the sum of their covalent radii plus 0.1 Å, and hollows of different stacking aren't told apart. Wavenumbers are with the slab held still, so by the reduced mass the stretch of a bond to one of its atoms is too low, by up to about half where that atom is much the lighter.", "search": "The learned potential PET-MAD relaxed 112 starts, which were made by docking it at random sites. It then tried 96 changes to the lowest. Another learned potential relaxed 144 more starts. DFT relaxed 6 of the proposed structures.", "known_errors": ["Against 9 binding energies of H, O and small molecules on Ru, Rh and Ir, derived from measurements, the mean absolute error was 0.33 eV (29% of the mean size) in rev-vdW-DF2, 0.49 (43%) in r²SCAN+rVV10, 0.33 (29%) in optB88-vdW and 0.29 (25%) in RPBE. In rev-vdW-DF2, all of them were too strong. RPBE's error is mostly that of NH₃ and two alkanes, which it binds too weakly or not at all. In rev-vdW-DF2, 7 differences between them of over 0.2 eV (0.61 on average) were 25% off, and 100% had the right sign. So rev-vdW-DF2 missed our pass mark (0.2 eV and 25%, with differences under 50% off and 85% right in sign). Trends between faces are barely tested. No measured case had a halogen, a precursor or a large ligand, or was on Mo or a compound.", "In all 26 whole reactions that were checked against tabulated enthalpies (of metal halides, carbonyls and RuO₄), all four methods put the way from the gaseous precursor to the film too far uphill, by a mean 1.6 to 1.9 eV a molecule (47% to 57% of the mean size). Their spread doesn't show this error, and how it's shared among the steps is unknown.", "A random 75 early fragments were searched again, about three times as hard and from another seed. In rev-vdW-DF2 that found a state over 0.1 eV lower (3% of a mean formation energy) in 6 of them, by at most 0.8 eV. The larger ones among them had had about 50 to 65 starts on PET-MAD, where later ones have 112."], "first_starts_that_became_something_else_on_PET-MAD": {"Al(CH3)Cl* + 2 CH3*": 31, "Al(CH3)2* + CH3* + Cl*": 27, "Al(CH3)3* + Cl*": 22, "Al(CH3)2Cl* + CH3*": 11, "others": 1}, "formation_energy_eV": {"reaction": "Al(solid) + 3 CH4(g) + HCl(g) → Al(CH3)3Cl* + 2 H2(g)", "rev-vdW-DF2": -0.21, "r²SCAN+rVV10": -0.45, "optB88-vdW": -0.52, "RPBE": 1.29, "range": "1.81 eV, 293% of their mean size (0.31 eV without RPBE)", "signs": "differ, but only by RPBE's"}, "in_rev-vdW-DF2": {"bonded": "C to 1 Rh; Cl to 1 Rh", "bonds_to_the_slab_Å": {"C10–Rh(s)": [2.09], "Cl14–Rh(s)": [2.5]}, "own_bonds_Å": {"Al1–C2": 1.95, "Al1–C6": 1.95, "Al1–C10": 2.48, "Al1–Cl14": 2.25}, "bader_charge_e": -0.17, "bader_charges_e": {"Al1": 2.28, "C2": -0.74, "C6": -0.72, "C10": -0.27, "Cl14": -0.7}, "work_function_eV": {"clean": 5.43, "with_it": 4.74}, "d_band_centre_of_the_bonded_atoms_when_clean_eV": -1.77, "largest_move_of_a_slab_atom_Å": 0.11, "wavenumbers_cm-1": "35 43 47 61 90 99 107 112 146 155 165 189 197 251 347 471 564 588 614 621 672 699 709 796 1011 1187 1191 1377 1384 1393 1402 1405 1413 2818 2872 2933 2958 2961 2999 3002 3011 3017", "structure_Å": "Al1 0.00 0.00 3.77; C2 1.70 0.95 3.63; H3 2.49 0.39 4.15; H4 1.65 1.96 4.07; H5 2.04 1.06 2.58; C6 -1.13 -0.21 5.34; H7 -2.06 -0.75 5.12; H8 -1.40 0.77 5.77; H9 -0.60 -0.77 6.13; C10 -1.53 1.13 2.19; H11 -1.82 0.12 2.53; H12 -0.51 1.49 2.45; H13 -2.25 1.85 2.60; Cl14 0.02 -1.87 2.53; Rh(s) -1.44 0.99 0.11; Rh(s) -0.06 -1.39 0.08"}, "doubts": ["Some of these results are doubtful; see the notes after them."], "notes_on_the_results": {"doubts": ["It has a pose 1.26 eV lower in rev-vdW-DF2 that counts as broken, though its Al–C distance is only 2.71 Å, so its energy depends on where a bond is taken to end.", "In DFT 1 of its 6 starts didn't stay whole, and the lowest of those became Al(CH3)Cl* + 2 CH3*, so this minimum may be a high and short-lived one, whose energy is no guide to how strongly the face binds it."]}, "run_times": ["a search for a fragment's poses with the learned potential PET-MAD (78 atoms): 872 s on 16 vCPUs (Intel Xeon).", "relaxations with a learned potential, and not DFT (78 atoms): 32 s on one shared H100.", "rev-vdW-DF2 relaxation of a slab, 7 runs (64 to 78 atoms): 27 to 705 s each on 16 vCPUs (AMD EPYC, Intel Xeon).", "rev-vdW-DF2 single point on a slab, with a search for lower electronic states, 3 runs (64 to 78 atoms): 18 to 453 s each on 16 vCPUs (AMD EPYC, Intel Xeon).", "r²SCAN+rVV10 single point on a slab, with a search for lower electronic states, 2 runs (64 to 78 atoms): 101 to 331 s each on 16 vCPUs (AMD EPYC).", "optB88-vdW single point on a slab, with a search for lower electronic states, 2 runs (64 to 78 atoms): 40 to 59 s each on 16 vCPUs (AMD EPYC).", "RPBE single point on a slab, with a search for lower electronic states, 2 runs (64 to 78 atoms): 29 to 86 s each on 16 vCPUs (AMD EPYC, Intel Xeon).", "rev-vdW-DF2 force constants of an adsorbate by finite differences in the DFT code, 3 runs (78 atoms): 452 to 731 s each on 16 vCPUs (AMD EPYC, Intel Xeon)."]}